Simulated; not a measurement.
{"formula": "Nb2Pd9Zn", "space_group": "P4/mmm", "property": "orbital make-up of the electronic states", "method": {"name": "r²SCAN, with Löwdin's projections of the states", "program": "our DFT code", "known_error": "In our tests on 61 crystals, our DFT code and VASP agreed within 0.05 eV on a centre and 1 point on a share nine times in ten, but another choice of orbitals often changes a share by 10 to 60% of itself, and typically moves a centre by 0.1 eV, or by 0.3 for an early metal's d and 0.7 for a metal's p."}, "notes": ["Our DFT code projects the states on free atoms' orbitals, made orthogonal by Löwdin's method, and our own script averages over energy, so counts and shares are approximate.", "A shell's centre is the mean energy of the middle 80% of its filled states, over all its element's atoms, and its marks are the means around their 10% and 90% points. Its count includes its share of the bonds, so a formally empty shell has one too.", "In our tests against measurement (in arXiv:1505.05245 and arXiv:2007.11150), r²SCAN put the d states of Zn and Cd 1.6 to 3.2 eV too high.", "Energies are from the Fermi level, and states are counted down to −12 eV, or −17 for Nb 4d and Zn 3d. A shell may have gaps between its marks, so its centre is a mean and needn't be a level. Weight in a distant band can pull a mark far out, and the centre too.", "Densities of states are of both spins, and are converged to about 5%, except beside narrow peaks and in dips. Those at the Fermi level are averaged over about 0.1 eV, so beside a steep edge they take in its tail.", "The rest of the states lies in shells that aren't named, such as most elements' outer s, or in no orbital, as between the atoms. Most metals' empty p shells aren't projected on, so their neighbours' counts and shares take in part of that weight."], "structure": {"cell": {"a": 3.92, "c": 11.748}, "sites": [["Nb", "2g", 0, 0, 0.3245], ["Pd", "1c", 0.5, 0.5, 0], ["Pd", "2e", 0, 0.5, 0.5], ["Pd", "2h", 0.5, 0.5, 0.3356], ["Pd", "4i", 0, 0.5, 0.1683], ["Zn", "1a", 0, 0, 0]], "relaxed_in": "r²SCAN", "starting_structure": "a calculated one from the Alexandria database"}, "values": {"filled_shells": {"Nb 4d": {"electrons_per_atom": 4.0, "centre_eV": -3.72, "lower_mark_eV": -6.0, "upper_mark_eV": -1.0}, "Pd 4d": {"electrons_per_atom": 9.3, "centre_eV": -3.68, "lower_mark_eV": -5.7, "upper_mark_eV": -1.6}, "Zn 3d": {"electrons_per_atom": 10.0, "centre_eV": -7.41, "lower_mark_eV": -7.5, "upper_mark_eV": -6.8}}, "states_at_the_fermi_level_per_eV_per_atom": 0.22, "mean_states_per_eV_per_atom_in_ranges_from_the_fermi_level": {"−1.5 to 0 eV": 0.54, "−0.3 to 0 eV": 0.13, "0 to 0.3 eV": 0.88, "0 to 1.5 eV": 0.93}, "shares_at_the_fermi_level_percent": {"Nb 4d": 59, "Pd 4d": 26, "the rest": 14}, "states_at_the_fermi_level_per_eV_per_atom_of_its_element": {"Nb 4d": 0.79, "Pd 4d": 0.078, "Zn 3d": 0.001}}, "ground_state": {"method": "r²SCAN", "program": "our DFT code", "energy_above_hull_meV_per_atom": 16, "magnetic_order": "none"}, "notes_on_the_results": {"notes": ["Within 1.5 eV of the Fermi level the density of states, per eV and atom and averaged over about 0.1 eV, is highest (1.40) at +0.35 eV. It stays above half of that from +0.12 to +1.03 eV. Within 1.5 eV of the Fermi level it is lowest (0.092) at −0.35 eV."]}, "run_times": {"this_property": ["Our DFT code, r²SCAN single point with density of states (12 atoms, 243 k-points, 1,734-point k-mesh for the density of states): 25 s on 16 vCPUs (AMD EPYC)."]}}